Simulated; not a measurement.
{"formula": "NiV(BO3)2", "space_group": "P-1", "property": "refractive index and optical absorption", "method": {"name": "r²SCAN+U by independent particles, moved to HSE06's gap, without excitons, local fields, phonons or spin–orbit coupling", "program": "dft", "known_error": "We have no test on magnets, and in our tests on 54 other crystals with direct gaps over 1.2 eV, it missed the refractive index measured below the gap by 3% on average."}, "notes": ["The onsets share the error of HSE06's gap. In our tests on 44 magnetic insulators of 3d metals, HSE06 missed the measured gap, mostly an edge of absorption, by 0.7 eV on average, and was usually too wide.", "The remaining notes are on the crystal's structure and ground state.", "The crystal's structure is within 0.1 Å of space group R-3.", "In our tests on oxides, the gap in r²SCAN with a U missed measured ones by 0.5 eV on average, and was about as often too wide as too narrow.", "r²SCAN+U can choose the wrong magnetic order, or give one to a crystal that really has none.", "With a U, an order of the d orbitals can distort a crystal far more than it really does."], "caution": "Some of these results are doubtful; see the notes after them.", "values": {"refractive_index_at_long_wavelengths": 2.11, "electronic_permittivity": 4.43, "refractive_index_at_589_nm": 2.2, "refractive_index_at_589_nm_by_polarisation": {"at 47° from c": 2.14, "at 28° from b": 2.21, "at 18° from a": 2.25}, "birefringence_at_long_wavelengths": 0.105, "birefringence_at_589_nm": 0.112, "abbe_number": 13, "onset_of_direct_absorption_at_1_per_μm_eV": 2.87, "onset_above_band_gap_eV": 0.02, "onset_of_direct_absorption_at_10_per_μm_eV": 3.71, "direct_absorption_at_589_nm_per_μm": 0, "efficiency_of_an_ideal_solar_cell_0.5_μm_thick_by_direct_absorption_percent": 4.8}, "structure": {"cell": {"a": 4.584, "b": 4.596, "c": 5.466, "alpha": 90.48, "beta": 114.58, "gamma": 119.59}, "sites": [["Ni", "1a", 0, 0, 0], ["V", "1g", 0, 0.5, 0.5], ["B", "2i", 0.4928, 0.2448, 0.7405], ["O", "2i", 0.1996, 0.466, 0.2607], ["O", "2i", 0.203, 0.2643, 0.7402], ["O", "2i", 0.4806, 0.9405, 0.742]], "relaxed_in": "r²SCAN+U (U = 2.4 eV on Ni and 1 eV on V)", "starting_structure": "a calculated one from the Open Quantum Materials Database"}, "ground_state": {"method": "r²SCAN+U", "program": "dft", "energy_above_hull_meV_per_atom": 14, "magnetic_order": "antiferromagnetic"}, "notes_on_the_results": {"notes": ["Every transition is moved up by 1.50 eV, which makes the least direct gap 2.86 eV, as in HSE06. That is also its band gap, to within 0.02 eV.", "The transition across r²SCAN+U's least direct gap is weak: its Kane energy 2|p|²/m is 0.02 eV, as a mean over polarisations. No transition at that point up to 3.0 eV higher has a mean Kane energy of 1 eV.", "The polarisations' onsets lie close together: their spread, from where one reaches 1 per μm to where all do, is 0.07 eV.", "Up to 10 eV, the mean ε₂, smoothed by 0.1 eV, has 5 peaks, of which the lowest in energy and the most prominent are 0.53 at 3.0 eV, 3.7 at 4.0 eV, 3.0 at 6.0 eV and 3.6 at 7.2 eV.", "Sunlight (AM1.5G) offers 2.8 mA/cm² above the band gap of 2.85 eV, of which a film 500 nm thick on a mirror, with no reflection at its front, absorbs 2.1. With only the radiative loss of a perfect absorber with that gap, a film's efficiency would be 4.8%. That is as uncertain as the absorption near the edge.", "The shift exceeds the gap that it corrects, so the strength of the absorption near the edge is uncertain. Where that absorption is strong, the index is uncertain too, even at long wavelengths. In a magnet one shift for all transitions is crude, and those within an ion's own shell, which colour many such crystals, are missing.", "The remaining notes are on the crystal's structure and ground state.", "The crystal's relaxation began in space group R-3 with 10 atoms in the primitive cell, and didn't keep that symmetry."]}, "run_times": {"this_property": ["HSE06 single point with band energies (20 atoms, 48 k-points, bands at 7 k-points, spin-polarised): 62 s on 16 vCPUs (AMD EPYC).", "r²SCAN+U single point with independent-particle optics (20 atoms, 240 k-points, 120-point k-mesh for the optics, 139 bands, k·p interpolation between the k-points, spin-polarised): 66 s on 16 vCPUs (AMD EPYC).", "r²SCAN+U single point with independent-particle optics (20 atoms, 240 k-points, 1 k-point for the optics, 45 empty bands, spin-polarised): 50 s on 16 vCPUs (AMD EPYC).", "Together these used 47 vCPU-minutes."]}}